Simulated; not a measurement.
{"formula": "ScCl3", "space_group": "R-3", "property": "relaxed structure and ground state", "method": {"name": "vdW-DF-cx", "program": "VASP 6.6.1", "in_general": "The crystal is relaxed with density functional theory in VASP, a plane-wave PAW code, using vdW-DF-cx, a nonlocal van der Waals functional, with spin. DFT starts from a learned potential's guess (PET-MAD or PET-OMat) where that lies near the starting structure, and from the starting structure too where the guess goes far. A few collinear magnetic orders are tried wherever a moment survives, and the relaxation keeps the starting symmetry unless such an order lowers it. All this is at 0 K, for perfectly ordered crystals, without zero-point energy, spin–orbit coupling or a Hubbard U. VASP gives the energies, forces and stresses, and our own optimiser moves the atoms and the cell, with the stress corrected for the finite cutoff."}, "structure": {"cell": {"a": 6.342, "c": 18.009}, "sites": [["Sc", "6c", 0, 0, 0.1666], ["Cl", "18f", -0.0003, 0.3569, 0.5785]], "relaxed_in": "vdW-DF-cx", "starting_structure": "a measured one from the Crystallography Open Database", "before_relaxation": {"space_group": "R-3", "cell": {"a": 6.378, "c": 17.79}, "sites": [["Sc", "6c", 0, 0, 0.1667], ["Cl", "18f", 0.001, 0.3457, 0.5791]]}}, "values": {"volume_Å3_per_atom": 26.13, "density_g_per_cm3": 2.4, "formation_energy_eV_per_atom": -2.315, "band_gap_eV": 3.72, "least_direct_gap_eV": 3.83, "magnetic_order": "none"}, "measured": ["Measured at 293 K: a = 6.378 Å and c = 17.790 Å (Acta Chemica Scandinavica, 1994; COD 1558410). The relaxed volume is 0.1% larger. In the measured cell, the relaxed fractional coordinates put every atom within 0.08 Å of its measured place."], "notes_on_the_results": {"notes": ["Relaxed ScCl₃: space group R-3, 8 atoms in the primitive cell, 26.13 Å³ per atom, 2.40 g/cm³", "Neighbours: Sc has 6 Cl at 2.48 Å [ScCl₆ octahedron, angles 85 to 94°]. Cl has 2 Sc at 2.48 Å (95° apart). The shortest Sc–Sc distance is 3.66 Å.", "The strongest bonds, judged by their lengths, form layers, and the shortest contact between those is Cl–Cl at 3.78 Å.", "Formation energy: −2.315 eV per atom, from hcp Sc (space group P6_3/mmc) and Cl₂ molecules.", "Magnetism: no moments survive from a start with parallel spins.", "Band gap (vdW-DF-cx): 3.72 eV, indirect, from a point near k = (0.21, −0.12, 0.02) to the zone-boundary point k = (0.5, 0, 0.5). The least direct gap is 3.83 eV, at the zone-boundary point k = (0.5, 0, 0.5). Here k is in the reciprocal axes of the conventional cell."]}, "run_times": {"this_calculation": ["VASP, vdW-DF-cx single point (8 atoms, 25 k-points, spin-polarised, light settings): 35 s on 16 vCPUs (AMD EPYC).", "The learned potential PET-OMat, finite-difference Hessian to precondition DFT's relaxation, 2 runs (8 atoms): 11 s each on 4 vCPUs (AMD EPYC).", "VASP, vdW-DF-cx relaxation, 2 runs (8 atoms): 2.2 min (25 k-points, 4 steps) and 2.4 min (100 k-points, 3 steps) on 16 vCPUs.", "VASP, vdW-DF-cx single point with band energies (8 atoms, 4×4×4 k-mesh, bands at 127 k-points): 1.8 min on 16 vCPUs (AMD EPYC).", "Together these used 1.9 vCPU-hours."]}}